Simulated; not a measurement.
{"formula": "CsAuO", "space_group": "I4/mmm", "property": "lattice thermal conductivity", "of": {"temperature_K": 600}, "method": {"name": "the phonons' Boltzmann equation with three-phonon, four-phonon and isotope scattering, and wave-like tunnelling between branches, on forces from r²SCAN+rVV10", "program": "The DFT code, phono3py 4.13 and FourPhonon 1.3, with our own scripts for the force constants", "known_error": "In our tests near 300 K, some in PBEsol, crystals that were too anharmonic for this method or had imaginary modes came out at 0.3 to 4 times the measured value."}, "notes": ["The crystal is taken as perfectly ordered, and any mixing of its elements on one kind of site, as in a solid solution, would usually lower the conductivity, and greatly if their masses differ widely.", "Wavevectors q are in the reciprocal axes of the conventional cell.", "The values leave out spin–orbit coupling.", "The remaining notes are on the crystal's structure and ground state.", "In our tests on compounds of Rh, Ir, Pd, Pt or Au with oxygen or a halogen, the gap in r²SCAN+rVV10 was typically 30 to 50% narrower than HSE06's, which may itself be too wide."], "caution": "Some of these results are doubtful; see the notes after them.", "structure": {"cell": {"a": 10.092, "c": 6.137}, "sites": [["Cs", "8i", 0.2981, 0, 0], ["Au", "8h", 0.3532, 0.3532, 0], ["O", "8j", 0.2163, 0.5, 0]], "relaxed_in": "r²SCAN+rVV10", "starting_structure": "a calculated one from the Materials Project"}, "values": {"conductivity_W_per_m_K": null}, "ground_state": {"method": "r²SCAN+rVV10", "program": "dft", "energy_above_hull_meV_per_atom": 0, "magnetic_order": "none"}, "notes_on_the_results": {"notes": ["The conductivity isn't settled, since in displacements as large as thermal motion's at 600 K the cubic forces are 32.2% of the harmonic ones, and we trust force constants of the lattice at rest only up to 30%. Its phonons' widths are on average 6.3% of their frequencies. The fitted force constants give no imaginary phonon.", "The solution itself came to 0.80 W/(m K), as a mean over directions. That and the figures below may be far off, and count as no values. In our tests, crystals that were too anharmonic mostly came out at 0.4 to 0.9 times their measured conductivities, but CuI at 4 times. The force constants were fitted to the forces in 76 randomly displaced supercells, with Born charges found by perturbation theory with r²SCAN.", "By direction, the solution came to 0.78 W/(m K) in the plane of a and b, and 0.85 along c.", "The heat capacity is 1.54 MJ/(m³ K). In displacements as large as classical thermal motion's, the cubic forces are 32% of the harmonic ones. The strongest bonds set that figure, which says little of a loosely held atom. Over all the modes, most of which carry little heat, the phonons' widths are on average 6.3% of their frequencies, and would be 4.1% without four-phonon scattering. Four-phonon collisions make 16% of the scattering of those that carry the heat.", "Half of the heat is carried by phonons below 27 cm⁻¹, and nine tenths below 59, in a spectrum that reaches 566 and whose widest gap runs from 311 to 486. Half is carried by free paths of over 8.4 nm, in modes that hold 2.0% of the heat capacity. Half is carried by phonons that are faster than 1.2 km/s, and half by those that live longer than 6.1 ps. These medians follow whichever modes still carry the heat, so more scattering can raise them.", "By frequency, in steps of 10 cm⁻¹ from zero, the shares of the heat are 11, 23, 24, 16, 12, 5, 4 and 3%, with 3% above 80. By branch, counted from the lowest at each wavevector, the first 6 carry 26, 20, 22, 8, 7 and 4%, and the other 30 together 13%.", "These are the 8 modes with the largest shares of the heat on this mesh of 882 wavevectors, each with its number of equivalent wavevectors, its frequency, speed and lifetime, and their joint share: branch 3 at q = (1/7, 0, 0), ×4, 12 cm⁻¹, 2.5 km/s, 33 ps, 3.2%; branch 1 at q = (1/7, 0, 0), ×4, 4 cm⁻¹, 0.92 km/s, 220 ps, 2.8%; branch 3 at q = (1/7, 0, 1/9), ×8, 19 cm⁻¹, 2.5 km/s, 13 ps, 2.5%; branch 1 at q = (1/7, 1/7, 1/9), ×8, 11 cm⁻¹, 1.3 km/s, 37 ps, 1.8%; branch 3 at q = (1/7, 1/7, 1/9), ×8, 21 cm⁻¹, 2.2 km/s, 12 ps, 1.6%; branch 2 at q = (1/7, 0, 1/9), ×8, 12 cm⁻¹, 1.7 km/s, 17 ps, 1.6%; branch 2 at q = (1/7, 1/7, 0), ×4, 10 cm⁻¹, 1.4 km/s, 58 ps, 1.6%; branch 3 at q = (2/7, 1/7, 1/9), ×16, 28 cm⁻¹, 2.0 km/s, 7.9 ps, 1.5%. The modes nearest Γ also stand for the longer waves that the mesh misses, so their shares, and those of the lowest frequencies, depend on the mesh. The four-phonon rates are sampled at random, so the lifetime and share of a mode that is scattered mostly that way can be far off.", "It would be 17% higher without four-phonon scattering, the same with one isotope of each element, and 1% higher by relaxation times. Tunnelling between modes gives 20% of it, or 0.16 W/(m K), which is left out of the shares of the heat above. Our own correction for the longest sound waves, which phono3py's mesh samples poorly, gives 7% of the conductivity. In grains of 100 nm, whose walls scatter every phonon, it is 0.70 W/(m K), or 87% as much. That includes 0.16 W/(m K) of tunnelling, which was calculated again with the walls' scattering added to the modes' widths. Of the heat in those grains, tunnelling aside, half is carried below 29 cm⁻¹ and nine tenths below 63, and the lowest three branches carry 63%. With tunnelling, the conductivity within such a grain is 0.67 W/(m K) along a, 0.67 along b and 0.76 along c. Tunnelling isn't calculated again for the mean values without four-phonon scattering and with one isotope of each element, but is held at 0.16 W/(m K).", "By the fitted force constants, the lowest optical mode at Γ is 31 cm⁻¹, moving the atoms mostly along c, with 60% of its kinetic energy on Au and 34% on Cs; and the lowest mode of the waves that double the cell, at q = (1/2, 1/2, 0), is 20 cm⁻¹, moving the atoms mostly along c, with 65% of its kinetic energy on Au and 30% on Cs. Under 40 cm⁻¹ the fit can be off by tens of cm⁻¹, and can hide a weak instability. A mode can be low because its atoms are heavy, so these shares needn't show which atom is held most loosely.", "At 600 K its phonons are strongly damped. Heat then also shifts their frequencies, which is left out, and can change the value by a third or more.", "A separate calculation of its harmonic spectrum, by frozen waves, found no imaginary mode at its own wavevectors.", "The remaining notes are on the crystal's structure and ground state.", "Learned potentials relaxed some other structures of this formula and put them higher, and DFT didn't calculate them, so one may still be lower."]}, "run_times": {"this_property": ["Drawing of randomly displaced supercells: 1 s on 4 vCPUs (AMD EPYC).", "r²SCAN+rVV10 single point, 80 runs: from 8 s (36 atoms, 6 k-points) to 29 s (60 atoms, 12 k-points) on 16 vCPUs, summing to 23 min.", "r²SCAN DFPT permittivity and Born charges with their ground state (12 atoms, 45 k-points, further k-points of its own for the field's response): 19 s on 16 vCPUs (AMD EPYC).", "phono3py and FourPhonon, phonon Boltzmann transport with three-phonon scattering and randomly sampled four-phonon processes, after a fit of force constants to given forces (12 atoms, 882 three-phonon q-points): 4.6 min on 16 vCPUs (AMD EPYC).", "Together these used 7.5 vCPU-hours."]}}